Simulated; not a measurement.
{"material": "amorphous SiO₂/largely crystalline HfO₂ with an oxide layer of 50% Al and 50% Bi", "family": "dipole layers between amorphous silica and largely crystalline hafnia", "design": {"dopant": "Bi", "codopant": "Al", "share": 50}, "added_cations_1e14_per_cm2": {"Al": 3.63, "Bi": 3.63}, "method": "Learned potentials made this structure. NEP89 quenched the two films, and PET-MAD relaxed them, and then, with every mass set to 25 u, melted the middle of the stack at 5000 K, held it at 3200 K for 4.5 ps, cooled it to 1400 K in 9 ps and then to 100 K, and relaxed it. r²SCAN at 500 eV (PAW, Γ point, dipole correction) then relaxed it for up to 12 steps, towards 0.12 eV/Å. Atoms tagged 0 stayed where the potentials put them, and those tagged 2 moved as one body. The undoped stacks' and crystalline oxides' values were calculated beforehand in the DFT code, with the same PAW files. A threshold shift is the vacuum step of a blank, which is the same stack with a layer of HfO₂, less this stack's.", "check_against_measurements": "This method missed its check: for six elements, differences between mean shifts were 0.32 V off, where 0.25 was allowed and predicting no change gives 0.44. That supports a large change's direction, and not its size. The other quantities are unchecked. Measured with Al alone, in other stacks: +40 mV for each 10¹⁴/cm² (Suarez-Segovia et al., IEEE Electron Device Letters), and +0.12 V for 0.56 nm of its oxide (Zheng et al., IEEE Transactions on Electron Devices, 2022). No measured shift was compared for Bi.", "limits": "There is no silicon channel, gate metal or fixed charge, and the layer was put at the interface by hand. The potentials have no explicit long-range electrostatics. PET-MAD's energies favour large dipoles more than r²SCAN's do, so it probably exaggerates differences between layers. The slab's free faces can set its gap. The melt's height is fixed by an assumed volume for each oxide, which the added thickness mostly repeats.", "note": "This is one small glass. Its step scatters from glass to glass by 0.6 to 1.2 V, depending on the layer, so only the mean of many is a prediction. A state's shares are as the DFT code divides it among the atoms, and another division would give other shares.", "zero_of_the_shifts": "The blank only adds HfO₂ to HfO₂, which should shift nothing, yet its vacuum step lies 0.26 ± 0.05 V from that of the stack with no layer, for an unknown cause. So the zero of these shifts is unsure by about that much, and those from the blank were mostly more negative than the measured ones.", "threshold_shift_of_all_cells_V": {"mean": -0.333, "standard_error": 0.073, "cells": 126, "mean_from_the_stack_with_no_layer": -0.07}, "r2SCAN": {"vacuum_step_hafnia_less_silica_eV": -0.41, "slab_gap_eV": 2.894, "highest_filled_state_shares": {"O": 0.95, "Si": 0.0, "Hf": 0.05, "Al": 0.0, "Bi": 0.0}, "lowest_empty_state_shares": {"O": 0.45, "Si": 0.02, "Hf": 0.01, "Al": 0.01, "Bi": 0.51}, "threshold_shift_V": -1.27, "largest_force_left_eV_per_angstrom": 0.083, "dopants": {"Al": {"effective_coordination_number": 4.59, "oxygen_bond_angstrom": 1.848, "share_of_its_oxygens_on_Si": 0.12, "share_of_its_oxygens_on_Hf": 0.88}, "Bi": {"effective_coordination_number": 3.42, "oxygen_bond_angstrom": 2.195, "share_of_its_oxygens_on_Si": 0.62, "share_of_its_oxygens_on_Hf": 0.38}}, "Si_O_Si_bridges": 42, "oxygens_on_one_Si": 12, "O_O_bonds": 0}, "structure_from_the_learned_potentials": {"cell_angstrom": [10.5, 10.5, 29.0], "elements": "O O Si O O Si O Si Si O O O Si O O O O O O O O O O Si O O O O O Si Si O Si Si O O O O Si O O O O Si Si O Si Si Si O O Si Si O Si O O O Si O O O Si O Si O O Si O O O Si O O Hf O O O Hf O Hf O O O O O O Hf O O Hf O O O O O Hf O Hf O Hf O Hf O Hf Hf O Hf Hf Hf O Hf O O Hf O O Hf O Hf O Hf O O O O O O O O Hf Hf O Hf O O O O Hf O Hf O O O Al Al O O O O O Bi Al Al O O O O Bi Bi O Bi O O", "tags": "10111001000001111011110001100110010111100010001010000010110100100001101012122121121112211211112112221122221222212121212211221221111211122221121211111111111111111111", "positions_angstrom": [[6.467, 6.628, 10.731], [4.267, 9.809, 8.685], [3.055, 1.434, 11.538], [7.193, 9.686, 15.45], [1.736, 1.349, 12.523], [1.011, 0.326, 6.638], [6.202, 9.382, 6.764], [7.789, 9.005, 12.954], [4.406, 6.244, 7.106], [1.91, 1.123, 5.536], [3.037, 5.492, 7.497], [6.726, 3.792, 5.077], [10.164, 8.204, 6.525], [1.174, 6.571, 9.869], [3.05, 6.389, 18.169], [8.248, 2.494, 13.653], [7.112, 1.762, 11.327], [7.624, 4.59, 7.495], [2.256, 9.3, 10.32], [6.189, 9.022, 13.278], [3.784, 2.824, 11.894], [2.827, 1.27, 9.926], [8.337, 10.475, 7.755], [10.288, 6.881, 9.066], [7.386, 8.302, 8.804], [2.007, 4.142, 9.306], [7.907, 8.761, 11.373], [5.408, 3.419, 7.358], [9.9, 5.67, 8.06], [3.236, 9.121, 11.62], [5.907, 10.072, 14.52], [10.489, 1.35, 7.343], [3.357, 1.663, 6.063], [2.227, 5.393, 10.347], [8.288, 2.269, 6.423], [3.803, 5.844, 10.39], [4.474, 8.239, 11.119], [8.732, 8.012, 13.841], [7.647, 7.642, 10.24], [9.252, 4.658, 5.573], [2.946, 2.609, 7.344], [0.332, 9.541, 5.912], [3.894, 0.084, 11.986], [2.288, 4.052, 7.672], [7.985, 3.82, 6.105], [8.599, 2.178, 9.059], [7.808, 2.861, 10.302], [4.647, 9.438, 7.144], [2.799, 10.323, 9.184], [0.233, 6.815, 5.89], [1.908, 10.267, 7.862], [6.268, 4.406, 8.348], [8.918, 1.454, 7.661], [4.84, 5.424, 5.741], [4.644, 6.059, 14.397], [10.433, 8.205, 8.139], [2.354, 8.645, 12.882], [6.526, 3.725, 9.766], [7.622, 9.087, 7.418], [9.104, 6.907, 10.184], [4.16, 0.255, 6.291], [5.475, 5.844, 8.315], [7.298, 1.409, 12.882], [4.175, 7.852, 6.897], [10.364, 5.351, 6.528], [8.543, 8.26, 6.365], [1.026, 4.237, 6.671], [4.895, 6.703, 11.245], [4.63, 9.817, 15.447], [4.233, 2.712, 5.147], [8.286, 0.1, 13.13], [5.255, 3.833, 5.762], [0.506, 6.269, 17.999], [6.63, 0.758, 23.863], [1.296, 2.44, 19.825], [6.633, 4.258, 23.873], [1.378, 0.756, 23.864], [8.471, 9.059, 19.283], [2.674, 9.498, 23.494], [7.737, 0.924, 18.898], [1.61, 6.146, 19.772], [9.4, 2.506, 22.104], [5.67, 6.681, 17.986], [0.206, 0.708, 20.264], [5.928, 6.7, 15.164], [9.071, 7.758, 23.916], [6.678, 6.004, 21.911], [6.38, 5.376, 19.332], [10.003, 5.161, 13.58], [6.674, 9.508, 21.906], [2.016, 9.634, 19.799], [0.568, 9.271, 18.5], [2.816, 7.788, 20.182], [2.84, 1.047, 19.871], [6.679, 2.514, 21.909], [0.502, 1.907, 15.207], [1.713, 2.508, 16.739], [1.426, 6.002, 21.911], [2.676, 2.502, 23.497], [6.63, 7.759, 23.865], [6.591, 9.717, 19.724], [4.905, 4.26, 20.284], [7.926, 9.504, 23.49], [4.146, 9.5, 22.104], [0.012, 0.756, 22.39], [7.927, 2.504, 23.494], [3.481, 9.301, 18.277], [7.927, 6.005, 23.496], [2.675, 6.0, 23.499], [0.012, 7.755, 22.39], [3.82, 7.752, 23.921], [6.619, 7.93, 16.558], [3.824, 4.25, 23.923], [2.88, 0.977, 16.53], [5.261, 7.752, 22.393], [0.527, 7.38, 15.296], [4.149, 6.002, 22.111], [9.239, 1.058, 15.123], [1.378, 7.752, 23.866], [0.015, 4.255, 22.394], [6.454, 3.558, 18.469], [9.438, 7.376, 18.673], [9.071, 0.752, 23.915], [9.398, 9.506, 22.098], [10.448, 9.839, 14.331], [3.819, 0.747, 23.917], [1.429, 2.512, 21.91], [0.16, 7.456, 20.294], [5.912, 9.354, 17.829], [5.407, 0.775, 20.283], [9.611, 0.224, 18.504], [5.266, 4.254, 22.398], [1.846, 4.383, 16.046], [4.534, 2.413, 19.403], [5.224, 1.459, 17.686], [4.151, 2.504, 22.11], [1.425, 9.503, 21.907], [9.074, 4.253, 23.917], [5.26, 0.752, 22.391], [8.228, 5.976, 19.237], [1.941, 6.259, 16.459], [1.382, 4.255, 23.872], [9.533, 10.123, 16.568], [9.399, 6.005, 22.107], [6.967, 2.026, 17.726], [4.298, 10.461, 17.13], [4.439, 4.445, 14.389], [8.081, 1.976, 16.401], [1.843, 5.18, 11.928], [4.87, 6.326, 12.795], [3.29, 6.71, 15.032], [1.958, 10.453, 14.229], [9.654, 8.598, 15.481], [4.177, 7.704, 18.889], [5.997, 1.064, 13.802], [8.602, 7.651, 16.709], [8.749, 3.835, 11.168], [5.481, 7.953, 20.172], [0.356, 7.041, 13.118], [2.645, 3.763, 13.407], [0.292, 1.982, 18.066], [8.142, 4.593, 13.027], [0.672, 4.318, 20.205], [2.758, 3.157, 18.54]]}, "structure_after_r2SCAN": {"cell_angstrom": [10.5, 10.5, 29.0], "elements": "O O Si O O Si O Si Si O O O Si O O O O O O O O O O Si O O O O O Si Si O Si Si O O O O Si O O O O Si Si O Si Si Si O O Si Si O Si O O O Si O O O Si O Si O O Si O O O Si O O Hf O O O Hf O Hf O O O O O O Hf O O Hf O O O O O Hf O Hf O Hf O Hf O Hf Hf O Hf Hf Hf O Hf O O Hf O O Hf O Hf O Hf O O O O O O O O Hf Hf O Hf O O O O Hf O Hf O O O Al Al O O O O O Bi Al Al O O O O Bi Bi O Bi O O", "tags": "10111001000001111011110001100110010111100010001010000010110100100001101012122121121112211211112112221122221222212121212211221221111211122221121211111111111111111111", "positions_angstrom": [[6.481, 6.6, 10.711], [4.267, 9.809, 8.685], [3.088, 1.402, 11.533], [7.21, 9.633, 15.406], [1.783, 1.307, 12.532], [1.011, 0.326, 6.638], [6.202, 9.382, 6.764], [7.799, 8.977, 12.922], [4.406, 6.244, 7.106], [1.91, 1.123, 5.536], [3.037, 5.492, 7.497], [6.726, 3.792, 5.077], [10.164, 8.204, 6.525], [1.176, 6.566, 9.861], [3.062, 6.302, 18.091], [8.251, 2.47, 13.64], [7.117, 1.752, 11.314], [7.624, 4.59, 7.495], [2.268, 9.271, 10.307], [6.198, 8.984, 13.235], [3.81, 2.796, 11.875], [2.816, 1.253, 9.926], [8.337, 10.475, 7.755], [10.288, 6.881, 9.066], [7.386, 8.302, 8.804], [1.998, 4.135, 9.298], [7.911, 8.756, 11.339], [5.408, 3.419, 7.358], [9.9, 5.67, 8.06], [3.257, 9.087, 11.602], [5.919, 10.02, 14.485], [10.489, 1.35, 7.343], [3.357, 1.663, 6.063], [2.228, 5.384, 10.337], [8.288, 2.269, 6.423], [3.806, 5.824, 10.347], [4.488, 8.201, 11.093], [8.734, 7.958, 13.784], [7.65, 7.626, 10.229], [9.252, 4.658, 5.573], [2.946, 2.609, 7.344], [0.332, 9.541, 5.912], [3.93, 0.046, 11.941], [2.288, 4.052, 7.672], [7.985, 3.82, 6.105], [8.599, 2.178, 9.059], [7.81, 2.861, 10.304], [4.647, 9.438, 7.144], [2.797, 10.311, 9.186], [0.233, 6.815, 5.89], [1.908, 10.267, 7.862], [6.268, 4.406, 8.348], [8.918, 1.454, 7.661], [4.84, 5.424, 5.741], [4.651, 5.984, 14.348], [10.433, 8.205, 8.139], [2.379, 8.602, 12.855], [6.531, 3.726, 9.761], [7.622, 9.087, 7.418], [9.104, 6.892, 10.174], [4.16, 0.255, 6.291], [5.475, 5.844, 8.315], [7.305, 1.387, 12.865], [4.175, 7.852, 6.897], [10.364, 5.351, 6.528], [8.543, 8.26, 6.365], [1.026, 4.237, 6.671], [4.903, 6.665, 11.212], [4.638, 9.752, 15.396], [4.233, 2.712, 5.147], [8.294, 0.075, 13.094], [5.255, 3.833, 5.762], [0.511, 6.177, 17.929], [6.625, 0.663, 23.795], [1.296, 2.353, 19.769], [6.628, 4.162, 23.805], [1.374, 0.661, 23.796], [8.473, 8.965, 19.205], [2.669, 9.403, 23.427], [7.742, 0.838, 18.851], [1.608, 6.053, 19.714], [9.395, 2.411, 22.036], [5.672, 6.607, 17.904], [0.207, 0.616, 20.199], [5.936, 6.637, 15.099], [9.066, 7.663, 23.848], [6.673, 5.909, 21.844], [6.365, 5.318, 19.283], [10.015, 5.134, 13.567], [6.67, 9.413, 21.838], [2.022, 9.552, 19.746], [0.576, 9.18, 18.447], [2.812, 7.702, 20.113], [2.842, 0.963, 19.811], [6.674, 2.419, 21.842], [0.536, 1.807, 15.156], [1.731, 2.432, 16.711], [1.422, 5.907, 21.844], [2.672, 2.407, 23.43], [6.626, 7.664, 23.797], [6.6, 9.628, 19.668], [4.9, 4.178, 20.22], [7.921, 9.409, 23.422], [4.142, 9.405, 22.036], [0.008, 0.661, 22.322], [7.922, 2.409, 23.426], [3.479, 9.219, 18.206], [7.922, 5.91, 23.429], [2.67, 5.905, 23.431], [0.007, 7.66, 22.323], [3.815, 7.657, 23.854], [6.63, 7.854, 16.509], [3.82, 4.155, 23.856], [2.905, 0.91, 16.481], [5.256, 7.657, 22.326], [0.546, 7.333, 15.248], [4.144, 5.907, 22.043], [9.252, 0.99, 15.081], [1.374, 7.657, 23.799], [0.011, 4.16, 22.326], [6.464, 3.487, 18.422], [9.442, 7.276, 18.607], [9.066, 0.657, 23.847], [9.393, 9.411, 22.03], [10.446, 9.768, 14.261], [3.814, 0.652, 23.849], [1.424, 2.417, 21.842], [0.147, 7.347, 20.225], [5.912, 9.28, 17.765], [5.402, 0.673, 20.21], [9.618, 0.137, 18.455], [5.261, 4.159, 22.33], [1.851, 4.301, 15.978], [4.552, 2.332, 19.342], [5.247, 1.387, 17.628], [4.147, 2.41, 22.042], [1.42, 9.408, 21.84], [9.07, 4.158, 23.85], [5.256, 0.657, 22.324], [8.214, 5.897, 19.16], [1.94, 6.172, 16.408], [1.377, 4.16, 23.804], [9.556, 10.043, 16.513], [9.394, 5.91, 22.04], [6.987, 1.959, 17.686], [4.327, 10.386, 17.089], [4.471, 4.369, 14.35], [8.13, 1.903, 16.38], [1.871, 5.168, 11.92], [4.873, 6.248, 12.746], [3.278, 6.619, 14.955], [1.954, 10.404, 14.232], [9.657, 8.536, 15.432], [4.167, 7.621, 18.823], [6.011, 1.018, 13.782], [8.611, 7.574, 16.64], [8.749, 3.832, 11.173], [5.482, 7.844, 20.095], [0.383, 7.006, 13.085], [2.653, 3.718, 13.389], [0.304, 1.892, 18.005], [8.148, 4.578, 13.042], [0.671, 4.231, 20.132], [2.761, 3.074, 18.487]]}, "run_times": ["melt and quench of 2 cells with the learned potential PET-MAD, 64 runs (164 atoms): 3,528 to 5,524 s each on 4 vCPUs (AMD EPYC).", "r²SCAN relaxation, 128 runs (164 atoms): 132 to 892 s each on 16 vCPUs (AMD EPYC, Intel Xeon).", "HSE06 single point, 4 runs (164 atoms): 434 to 742 s each on 16 vCPUs (AMD EPYC, Intel Xeon)."]}